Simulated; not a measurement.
{"reaction": "[Ni(H₂O)₆]²⁺ + C₉H₆NO⁻ ⇌ [Ni(C₉H₆NO)(H₂O)₄]⁺ + 2 H₂O", "what": "Binding of C₉H₆NO⁻, to give Ni(II) with 1 × 8-hydroxyquinolinate, at a net charge of +1", "ligand": {"name": "8-hydroxyquinolinate", "as_a_neutral_molecule": "C₉H₇NO", "SMILES_without_its_movable_protons,_and_with_its_donors_numbered": "[O-:1]c1cccc2ccc[n:2]c12"}, "about": "An equilibrium in water at 25 °C and infinite dilution, of the sort that decides what wet etches, cleans and polishes dissolve and keep in solution. A complex here has one central atom, and is given in its lowest form found, with whatever number of bound waters that has. Ions and ligands are crossed to fill series, so many of these species would really precipitate, polymerise or react further, or form too slowly to be seen, and none of that is considered.", "series": ["Binding of C₉H₆NO⁻, to give M(II) with 1 × 8-hydroxyquinolinate, at a net charge of +1", "Binding of L, with a charge of −1, to give Ni(II) with 1 × L, at a net charge of +1", "Binding of C₉H₆NO⁻, to give Ni(II) with n × 8-hydroxyquinolinate, at a net charge of +2 − n"], "method": {"solvent": "There are two models of the water, both inside a continuum. The fuller one gives each solute 12 explicit outer waters, beyond any that are bound to its centre. The other has no outer waters. The continuum has no hydrogen bonds, and hydrates small or highly charged ions too weakly, so without outer waters a reaction that neutralises charge is often too favourable by many powers of ten.", "structures": "The learned potential OrbMol-v2, with a cheap continuum and corrections from DFT, searched the number of bound waters, the donors, the protons' places, the shape and the conformation. The lowest forms were then relaxed in B3LYP-D4 by PySCF, in C-PCM water with SMD's radii, with def2-SVP on H to F, def2-TZVP on heavier atoms (less the main groups' f functions), and diffuse functions on N, chalcogens and halogens. They were ranked by their free energy in ωB97M-V, the main method, less 8 kJ/mol for each bound water, which is our estimate of its gain from outer waters. The lowest was given outer waters, as were any close second and any likely form with one or two more bound waters, which may last only among outer ones. The lowest of those was then taken, by that method and the potential's vibrations, or by DFT's own where those were in doubt. It's used in every method. The model with no outer waters uses the form from which that cluster was begun, which needn't be its own lowest. Except under its clusters, a species is described below as it is with no outer waters.", "outer_waters": "The learned potential searched about 250 arrangements of the outer waters on that form, and B3LYP-D4 relaxed the whole of the likeliest cluster in which the solute keeps its protons and ligands. Its vibrations are from one-sided differences of DFT's forces, less the potential's estimate of their anharmonic error. A solute X has the chemical potential of X(H₂O)₁₂, less that of (H₂O)₁₂ at a twelfth of the liquid's concentration. One minimum so stands for the liquid's many arrangements. Bound waters may come off as it relaxes, which leaves more than 12 outer ones, and those further ones are subtracted at water's own chemical potential. The solute's conformation isn't searched again among the waters, so it may keep an inner hydrogen bond that they would really open. A free ligand, or an ion with only water's ligands, usually has the mean of two or three independent searches. Any CCSD(T) value with outer waters is ωB97M-V's, plus what CCSD(T) changes in the reaction without them, in which each proton is for this counted as H₃O⁺ less H₂O. There is none if a species has another form among the waters.", "free_energies": "All methods share the terms for nuclear motion: a rigid rotor with B3LYP-D4's unscaled harmonic vibrations, from differences of its forces, with Grimme's free-rotor entropy for modes under about 100 cm⁻¹. Small imaginary wavenumbers, which waters' nearly free turns often give, count as real. The terms include the spin's multiplicity and the symmetry number, which for a complex and its clusters is that of its donors on the nearest ideal polyhedron, halved if it's chiral and its ligand isn't. A linear complex has the whole molecule's, if that is larger. Other forms, conformers and orbital degeneracy aren't counted. Solutes are at 1 mol/L, and water is the pure liquid.", "energies": "Final energies are single points by PySCF, in the def2-TZVPD basis with density fitting, in SMD's continuum of water at 25 °C, with SMD18's radii for Br and I and at least 2 Å for each metal. Elements past Kr have def2's scalar-relativistic core potentials, and there is no other relativity, no spin–orbit coupling and no counterpoise correction. The second continuum is C-PCM, with 1.2 times the van der Waals radii (1.32 Å for H, and at least 2.4 Å for metals) and no surface tensions. The values in a vacuum are on the same structures. There most ions with two or more negative charges don't bind their last electrons, which only the basis holds in. Open shells are unrestricted. Several fillings of the centre's open shell were tried where its levels lie close. ", "water": "With outer waters, a water molecule's chemical potential is the step from (H₂O)₁₂ to (H₂O)₁₃, by the means of about 16 searches of each. Without them, it's that of one molecule in the continuum, at 55.34 mol/L.", "properties": "Charges, spins and Wiberg's bond orders are of ωB97M-V's orbitals in SMD, in intrinsic atomic orbitals that are built on the free atoms' Hartree–Fock orbitals. The frontier levels are that calculation's too, where the lowest empty one is often a diffuse state, and the dipole is about the centre of mass.", "tests": "Of 464 species that were searched again with twice the starts, 13 came out over 14 kJ/mol lower with outer waters, which is 2.5 powers of ten in a constant, and 13 as much higher. The largest fall was 25 kJ/mol. Of 925 searches of outer waters on ions that had several, 1 ended over 25 kJ/mol above their middle one, or the lower of two. Such a stray is left out, but wouldn't be noticed in a complex with a ligand, which nearly always has only one. In 189 reactions with no outer waters, ωB97M-V/def2-QZVPPD was 2.9 kJ/mol from the main method on average (4.2% of their free energies' mean size). In 189 reactions with no outer waters, ωB97M-V by Psi4 was 0.9 kJ/mol from the main method on average (1.3% of their free energies' mean size).", "runs": "The runs below include those on rival forms, whose warnings needn't apply to the forms that are used."}, "results": [{"model": "with 12 outer waters", "equation": "[Ni(H₂O)₆]²⁺ + C₉H₆NO⁻ ⇌ [Ni(C₉H₆NO)(H₂O)₄]⁺ + 2 H₂O", "known_error": "Against 553 binding constants that were measured, or follow from measured constants, ωB97M-V's values with 12 outer waters were 2.5 powers of ten off on average (50% of their mean size), with a mean error of +1.8. The other methods' average misses were: PBE0-D3(BJ) 3.3, r²SCAN-D4 2.9, CCSD(T) 2.5 (on 131). Between like-charged cases that differ only in the ion or the ligand, the 2741 changes were off by 67% of their measured mean size, and 92% of the 1754 of a power of ten or more had the right sign. Within one oxidation state, the 2708 changes were off by 67% of their measured mean size, and 92% of the 1736 of a power of ten or more had the right sign. The check of ωB97M-V, whose marks were 2 powers of ten, 50% and 85%, was missed. For the 172 with a ligand that we class, like this one, as binding by two donors, the mean error was +2.3, with a standard deviation of 1.8. For the 137 with this case's charges, the mean error was +1.3, with a standard deviation of 2.0. For the 43 with this ion, the mean error was +3.4, with a standard deviation of 2.5. For the 4 with this ligand, the mean error was +1.2.", "scatter": "Independent searches of one solute's outer waters scatter by about 6 kJ/mol, which here is a standard deviation of about 1.3 in the value.", "log₁₀ K of binding": {"ωB97M-V": 13.3, "PBE0-D3(BJ)": 14.9, "r²SCAN-D4": 13.6}, "agreement": "The 3 methods agree in sign, and span 1.6, or 12% of ωB97M-V's value. They share the structures and the model of the water, whose errors aren't in that spread."}, {"model": "with no outer waters", "equation": "[Ni(H₂O)₆]²⁺ + C₉H₆NO⁻ ⇌ [Ni(C₉H₆NO)(H₂O)₄]⁺ + 2 H₂O", "known_error": "Against 553 binding constants that were measured, or follow from measured constants, ωB97M-V's values with no outer waters were 9.3 powers of ten off on average (185% of their mean size), with a mean error of +9.3. The other methods' average misses were: PBE0-D3(BJ) 10.0, r²SCAN-D4 10.1, LC-ωPBE-D3(BJ) 10.4, CCSD(T) 9.1 (on 188). Between like-charged cases that differ only in the ion or the ligand, the 2741 changes were off by 121% of their measured mean size, and 93% of the 1754 of a power of ten or more had the right sign. Within one oxidation state, the 2708 changes were off by 120% of their measured mean size, and 93% of the 1736 of a power of ten or more had the right sign. The check of ωB97M-V, whose marks were 2 powers of ten, 50% and 85%, was missed. For the 172 with a ligand that we class, like this one, as binding by two donors, the mean error was +9.8, with a standard deviation of 4.6. For the 137 with this case's charges, the mean error was +7.7, with a standard deviation of 4.2. For the 43 with this ion, the mean error was +9.3, with a standard deviation of 5.4. For the 4 with this ligand, the mean error was +11.1.", "log₁₀ K of binding": {"ωB97M-V": 18.4, "PBE0-D3(BJ)": 18.9, "r²SCAN-D4": 19.1, "LC-ωPBE-D3(BJ)": 20.4}, "agreement": "The 4 methods agree in sign, and span 2.0, or 11% of ωB97M-V's value. They share the structures and the model of the water, whose errors aren't in that spread.", "in_another_continuum": {"ωB97M-V in C-PCM": 23.7}}], "free_energy's_parts_kJ_per_mol": {"ωB97M-V energy in a vacuum": -923.9, "ωB97M-V SMD solvation": 832.7, "B3LYP-D4 nuclear motion, with spin and symmetry": -13.7, "total with no outer waters": -104.9, "ωB97M-V change to the model with outer waters": 29.0, "total with 12 outer waters": -75.9}, "species": [{"species": "[Ni(H₂O)₆]²⁺", "spin": "triplet", "spins_tried": ["triplet"], "ωB97M-V_⟨S²⟩": 2.003, "coordination_number": 6, "shape": "octahedral", "bonds_to_the_centre": [{"donor": "H₂O", "B3LYP-D4_lengths_Å": [2.083, 2.084, 2.085, 2.086, 2.086, 2.088], "ωB97M-V_bond_orders": [0.17, 0.17, 0.17, 0.17, 0.17, 0.16]}], "ωB97M-V_charges_e": {"Ni": 1.42, "H₂O, on average": 0.1}, "ωB97M-V_spin_on_the_centre": 1.78, "most_positive_proton": {"on": "O", "ωB97M-V_charge_e": 0.436, "B3LYP-D4_bond_length_Å": 0.972}, "ωB97M-V_levels_eV": {"highest filled": -11.33, "lowest empty": 0.349}, "ωB97M-V_dipole_D": 3.65, "ωB97M-V_SMD_solvation_energy_kJ_per_mol": -916.6, "B3LYP-D4_zero_point_energy_kJ_per_mol": 390.5, "B3LYP-D4_symmetric_stretch_of_the_bonds_to_the_centre_cm⁻¹": 361, "symmetry_number": 24, "searched": {"relaxations by the learned potential": 264, "constitutions ranked by DFT": 7, "forms that DFT began to relax": 5}, "its_clusters_with_outer_waters": [{"hydrogen_bonds_given_to_the_outer_waters": 12, "hydrogen_bonds_taken_from_them": 6, "ωB97M-V_charge_on_them_e": 0.51, "B3LYP-D4_bonds_to_the_centre_Å": {"H₂O": [2.1, 2.103, 2.104, 2.112, 2.113, 2.114]}, "ωB97M-V_chemical_potential_less_that_with_no_outer_waters_kJ_per_mol": -19.2}, {"hydrogen_bonds_given_to_the_outer_waters": 12, "hydrogen_bonds_taken_from_them": 5, "ωB97M-V_charge_on_them_e": 0.55, "B3LYP-D4_bonds_to_the_centre_Å": {"H₂O": [2.098, 2.099, 2.101, 2.102, 2.119, 2.124]}, "ωB97M-V_chemical_potential_less_that_with_no_outer_waters_kJ_per_mol": -19.9}, {"hydrogen_bonds_given_to_the_outer_waters": 12, "hydrogen_bonds_taken_from_them": 5, "ωB97M-V_charge_on_them_e": 0.56, "B3LYP-D4_bonds_to_the_centre_Å": {"H₂O": [2.079, 2.094, 2.108, 2.108, 2.121, 2.14]}, "ωB97M-V_chemical_potential_less_that_with_no_outer_waters_kJ_per_mol": -19.3}]}, {"species": "C₉H₆NO⁻", "spin": "singlet", "ωB97M-V_most_negative_donor's_charge_e": -0.83, "ωB97M-V_levels_eV": {"highest filled": -7.036, "lowest empty": 0.799}, "ωB97M-V_dipole_D": 12.51, "ωB97M-V_SMD_solvation_energy_kJ_per_mol": -272.2, "B3LYP-D4_zero_point_energy_kJ_per_mol": 333.5, "symmetry_number": 1, "searched": {"relaxations by the learned potential": 132, "constitutions ranked by DFT": 1, "forms that DFT began to relax": 2}, "its_clusters_with_outer_waters": [{"hydrogen_bonds_given_to_the_outer_waters": 0, "hydrogen_bonds_taken_from_them": 4, "ωB97M-V_charge_on_them_e": -0.4, "ωB97M-V_chemical_potential_less_that_with_no_outer_waters_kJ_per_mol": -20.0}, {"hydrogen_bonds_given_to_the_outer_waters": 0, "hydrogen_bonds_taken_from_them": 4, "ωB97M-V_charge_on_them_e": -0.38, "ωB97M-V_chemical_potential_less_that_with_no_outer_waters_kJ_per_mol": -22.4}, {"hydrogen_bonds_given_to_the_outer_waters": 0, "hydrogen_bonds_taken_from_them": 4, "ωB97M-V_charge_on_them_e": -0.4, "ωB97M-V_chemical_potential_less_that_with_no_outer_waters_kJ_per_mol": -19.9}]}, {"species": "[Ni(C₉H₆NO)(H₂O)₄]⁺", "spin": "triplet", "spins_tried": ["triplet"], "ωB97M-V_⟨S²⟩": 2.004, "coordination_number": 6, "shape": "octahedral", "opposite_each_other": ["H₂O and H₂O", "H₂O and phenolic O of C₉H₆NO", "H₂O and ring N of C₉H₆NO"], "bonds_to_the_centre": [{"donor": "phenolic O of C₉H₆NO", "B3LYP-D4_lengths_Å": [2.018], "ωB97M-V_bond_orders": [0.23]}, {"donor": "ring N of C₉H₆NO", "B3LYP-D4_lengths_Å": [2.048], "ωB97M-V_bond_orders": [0.23]}, {"donor": "H₂O", "B3LYP-D4_lengths_Å": [2.118, 2.119, 2.13, 2.13], "ωB97M-V_bond_orders": [0.14, 0.15, 0.15, 0.15]}], "ωB97M-V_charges_e": {"Ni": 1.37, "C₉H₆NO": -0.71, "H₂O, on average": 0.09}, "ωB97M-V_spin_on_the_centre": 1.75, "most_positive_proton": {"on": "O", "ωB97M-V_charge_e": 0.433, "B3LYP-D4_bond_length_Å": 0.971}, "ωB97M-V_levels_eV": {"highest filled": -7.661, "lowest empty": 0.218}, "ωB97M-V_dipole_D": 11.61, "ωB97M-V_SMD_solvation_energy_kJ_per_mol": -294.5, "B3LYP-D4_zero_point_energy_kJ_per_mol": 599.9, "symmetry_number": 1, "searched": {"relaxations by the learned potential": 176, "constitutions ranked by DFT": 23, "forms that DFT began to relax": 9}, "B3LYP-D4_harmonic_wavenumbers_cm⁻¹": "40 57 77 85 92 99 116 126 129 133 139 145 160 180 208 209 232 272 276 300 309 333 395 442 452 457 462 469 485 504 512 556 563 579 582 590 614 625 665 753 770 811 812 863 899 926 973 1008 1026 1059 1078 1120 1142 1179 1242 1247 1323 1356 1409 1429 1446 1492 1540 1578 1587 1588 1591 1623 1632 1653 3174 3188 3190 3199 3202 3217 3748 3750 3750 3754 3822 3823 3825 3828", "B3LYP-D4_atoms_Å": "Ni 0.000 0.000 0.000; O 1.223 -0.791 1.397; C 2.473 -0.809 0.992; C 3.539 -1.301 1.754; C 4.861 -1.289 1.255; C 5.169 -0.795 -0.001; C 4.126 -0.283 -0.816; C 4.320 0.250 -2.119; C 3.244 0.726 -2.840; C 1.953 0.676 -2.266; N 1.745 0.185 -1.055; C 2.789 -0.293 -0.319; H 3.332 -1.698 2.751; H 5.660 -1.684 1.888; H 6.195 -0.790 -0.376; H 5.329 0.276 -2.539; H 3.368 1.140 -3.841; H 1.080 1.046 -2.809; O -1.255 0.875 -1.464; O -0.404 -1.877 -0.922; O 0.153 1.953 0.837; O -1.699 -0.345 1.218; H -1.758 0.213 -1.965; H 0.384 -2.442 -0.972; H 0.657 1.924 1.667; H -2.192 0.463 1.437; H -1.447 -0.726 2.075; H -1.922 1.484 -1.108; H 0.651 2.559 0.264; H -1.057 -2.400 -0.429", "its_clusters_with_outer_waters": [{"hydrogen_bonds_given_to_the_outer_waters": 8, "hydrogen_bonds_taken_from_them": 4, "ωB97M-V_charge_on_them_e": 0.24, "B3LYP-D4_bonds_to_the_centre_Å": {"ring N of C₉H₆NO": [2.063], "phenolic O of C₉H₆NO": [2.075], "H₂O": [2.106, 2.111, 2.127, 2.134]}, "ωB97M-V_chemical_potential_less_that_with_no_outer_waters_kJ_per_mol": -29.3}], "the_first_cluster's_B3LYP-D4_atoms_Å": "Ni 0.000 0.000 0.000; O 1.286 -0.658 1.490; C 2.556 -0.595 1.105; C 3.631 -0.905 1.935; C 4.962 -0.815 1.464; C 5.251 -0.421 0.170; C 4.186 -0.099 -0.713; C 4.369 0.320 -2.058; C 3.272 0.612 -2.842; C 1.977 0.494 -2.289; N 1.778 0.111 -1.039; C 2.843 -0.190 -0.243; H 3.433 -1.219 2.963; H 5.777 -1.065 2.147; H 6.280 -0.353 -0.187; H 5.383 0.406 -2.456; H 3.384 0.935 -3.878; H 1.089 0.725 -2.880; O -1.163 0.549 -1.667; O -0.357 -2.012 -0.615; O 0.171 2.043 0.567; O -1.699 -0.113 1.249; H -1.856 -0.121 -1.857; H -0.300 -2.615 0.158; H 0.103 2.209 1.540; H -1.989 0.729 1.676; H -1.589 -0.728 2.015; H -1.614 1.418 -1.522; H 1.027 2.453 0.289; H -1.257 -2.106 -0.999; O -0.101 2.461 3.260; H 0.346 3.206 3.689; H 0.278 1.633 3.657; O -2.741 1.935 2.786; H -1.860 2.225 3.117; H -3.077 1.248 3.403; O 2.533 3.251 -0.101; H 3.127 2.736 -0.669; H 2.390 4.079 -0.586; O -3.732 -0.327 4.088; H -3.936 -0.377 5.034; H -2.947 -0.908 3.952; O -2.009 3.014 -0.928; H -2.838 2.823 -0.425; H -1.280 2.863 -0.288; O -5.682 -1.218 2.342; H -5.809 -2.168 2.482; H -5.023 -0.943 3.024; O -1.402 -1.658 3.540; H -0.951 -2.399 3.079; H -0.662 -1.100 3.877; O -4.205 -0.483 0.136; H -3.312 -0.425 0.549; H -4.786 -0.828 0.857; O 0.237 -3.105 1.856; H 0.875 -3.817 2.013; H 0.762 -2.262 1.814; O 0.733 0.012 3.968; H 1.034 -0.255 3.046; H 1.475 -0.175 4.562; O -2.814 -1.683 -1.834; H -3.519 -1.397 -1.203; H -3.258 -2.100 -2.587; O -4.269 2.323 0.512; H -4.372 1.374 0.277; H -3.784 2.285 1.367"}], "run_times": ["a search by a learned potential (OrbMol-v2, with a cheap continuum), with single points by B3LYP-D4 in C-PCM water in PySCF, 3 runs (3 to 19 atoms): 18 to 168 s each on 8 vCPUs (AMD EPYC, Intel Xeon).", "relaxation of the likeliest forms by B3LYP-D4 in C-PCM water, in PySCF, 2 runs (17 to 19 atoms): 82 to 481 s each on 8 vCPUs (AMD EPYC).", "a search by a learned potential (OrbMol-v2, with a cheap continuum), with single points and forces by B3LYP-D4 in C-PCM water in PySCF, 2 runs (19 to 33 atoms): 189 to 3,095 s each on 8 vCPUs (AMD EPYC).", "relaxation of the likeliest forms by B3LYP-D4 in C-PCM water, in PySCF (3 atoms): 17 s on 4 vCPUs (AMD EPYC).", "vibrations by B3LYP-D4 in C-PCM water, in PySCF (3 atoms): 5 s on 4 vCPUs (AMD EPYC).", "def2-TZVPD single points in PySCF, in four functionals in SMD water, and in ωB97M-V also in C-PCM and a vacuum, 6 runs (3 to 19 atoms): 11 to 470 s each on 4 vCPUs (AMD EPYC, Intel Xeon).", "vibrations by B3LYP-D4 in C-PCM water, in PySCF, 2 runs (17 to 19 atoms): 258 to 358 s each on 16 vCPUs (AMD EPYC).", "a search of outer waters by a learned potential (OrbMol-v2, with a cheap continuum), 7 runs (53 to 66 atoms): 633 to 1,697 s each on 32 vCPUs (AMD EPYC, Intel Xeon).", "relaxation with outer waters by B3LYP-D4 in C-PCM water, in PySCF, 6 runs (53 to 55 atoms): 499 to 1,260 s each on 16 vCPUs (AMD EPYC, Intel Xeon).", "vibrations with outer waters by B3LYP-D4 in C-PCM water, in PySCF, 21 runs (53 to 66 atoms): 1,489 to 4,560 s each on 32 vCPUs (AMD EPYC, Intel Xeon).", "def2-TZVPD single points in PySCF, in three functionals in SMD water, 3 runs (55 atoms): 1,381 to 1,486 s each on 16 vCPUs (AMD EPYC, Intel Xeon).", "def2-TZVPD single points in PySCF, in three functionals in SMD water, 4 runs (53 to 66 atoms): 649 to 1,944 s each on 32 vCPUs (AMD EPYC).", "relaxation of the likeliest forms by B3LYP-D4 in C-PCM water, in PySCF (33 atoms): 1,848 s on 16 vCPUs (Intel Xeon).", "def2-TZVPD single points in PySCF, in four functionals in SMD water, and in ωB97M-V also in C-PCM and a vacuum, 4 runs (30 atoms): 1,231 to 2,076 s each on 8 vCPUs (AMD EPYC).", "vibrations by B3LYP-D4 in C-PCM water, in PySCF (30 atoms): 1,384 s on 32 vCPUs (AMD EPYC).", "relaxation with outer waters by B3LYP-D4 in C-PCM water, in PySCF (66 atoms): 1,358 s on 32 vCPUs (AMD EPYC)."]}